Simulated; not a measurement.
{"formula": "KCdBr2F", "space_group": "P2_1/m", "property": "effective masses", "method": {"name": "r²SCAN+rVV10 without spin–orbit coupling or phonons, as the bare bands' conductivity masses, averaged over each edge's carriers at 300 K", "program": "The DFT code and BoltzTraP2 26.3.1", "known_error": "In our tests against HSE06 with spin–orbit coupling, r²SCAN's mean masses were 8% off for the electrons of 12 semiconductors and 13% off for the holes of nine, which were mostly too light."}, "notes": ["A carrier's mass is the harmonic mean over directions.", "The distance to the next band is the least at one k-point, among the states within 0.1 eV of the edge.", "Values are capped at 50 mₑ. A heavier mass is only rough, and the interpolation's noise can make it far too light.", "Coordinates of k are in the reciprocal axes of the conventional cell.", "The remaining notes are on the crystal's structure and ground state.", "The gap of a halide in r²SCAN+rVV10 is typically 25 to 35% too narrow, by our tests."], "values": {"electron_mass_mₑ": 0.41, "electron_masses_by_direction_mₑ": {"along b": 0.33, "at 18° from the normal to the bc plane": 0.42, "at 18° from c": 0.53}, "electron_density_of_states_mass_mₑ": 0.41, "effective_density_of_conduction_states_at_300_K_per_cm3": 6.6e+18, "conduction_bottom_at": "Γ", "distance_to_the_next_conduction_band_eV": 0.9, "hole_mass_mₑ": 1.6, "hole_masses_by_direction_mₑ": {"along b": 0.79, "at 2° from [101]": 1.9, "at 15° from [10−1]": "over 50"}, "hole_density_of_states_mass_mₑ": 4.3, "effective_density_of_valence_states_at_300_K_per_cm3": 2.3e+20, "valence_top_at": "zone-boundary point k = (0.5, 0, 0)", "distance_to_the_next_valence_band_eV": 0.12}, "structure": {"cell": {"a": 7.425, "b": 4.106, "c": 9.752, "beta": 113.71}, "sites": [["K", "2e", 0.24, 0.25, 0.1097], ["Cd", "2e", 0.0517, 0.25, 0.6847], ["Br", "2e", 0.2154, 0.25, 0.4756], ["Br", "2e", 0.7026, 0.25, 0.1545], ["F", "2e", 0.9284, 0.25, 0.85]], "relaxed_in": "r²SCAN+rVV10", "starting_structure": "a calculated one from the Alexandria database"}, "ground_state": {"method": "r²SCAN+rVV10", "program": "dft", "energy_above_hull_meV_per_atom": 34, "magnetic_order": "none"}, "notes_on_the_results": {"notes": ["Holes, whose edge lies at the zone-boundary point k = (0.5, 0, 0): 0.79 mₑ along b, 1.86 at 2° from [101] and 64 at 15° from [10−1], with a harmonic mean of 1.64. Their density-of-states mass, with all bands and valleys, is 4.33 mₑ. At the edge's own wavevector, the next band lies 0.27 eV lower. Among the states within 0.1 eV of the edge, that vertical distance falls to about 0.12 eV."]}, "run_times": {"this_property": ["r²SCAN+rVV10 single point with band energies, 6 runs (10 atoms, 36 k-points): from 4 s (bands at 63 k-points) to 22 s (bands at 320 k-points) on 16 vCPUs, summing to 67 s.", "BoltzTraP2, band interpolation and Boltzmann transport (10 atoms, 6 bands, 657 irreducible k-points): 30 s on 4 vCPUs (AMD EPYC).", "Together these used 20 vCPU-minutes."]}}